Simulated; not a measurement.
{"formula": "K2PtTeS", "space_group": "Imm2", "property": "effective masses", "method": {"name": "r²SCAN+rVV10 without spin–orbit coupling or phonons, as the bare bands' conductivity masses, averaged over each edge's carriers at 300 K", "program": "The DFT code and BoltzTraP2 26.3.1", "known_error": "In our tests against HSE06 with spin–orbit coupling, r²SCAN's mean masses were 8% off for the electrons of 12 semiconductors and 13% off for the holes of nine, which were mostly too light."}, "notes": ["A carrier's mass is the harmonic mean over directions.", "The distance to the next band is the least at one k-point, among the states within 0.1 eV of the edge.", "Spin–orbit coupling on its heavy atoms can change the masses markedly.", "Coordinates of k are in the reciprocal axes of the conventional cell.", "The remaining notes are on the crystal's structure and ground state.", "The gap in r²SCAN+rVV10 is typically 20 to 30% too narrow, by our tests.", "With spin–orbit coupling a gap in r²SCAN+rVV10 is usually too narrow, so it needn't be nearer the real one than the gap without."], "caution": "Some of these results are doubtful; see the notes after them.", "structure": {"cell": {"a": 3.77, "b": 9.847, "c": 7.469}, "sites": [["K", "4d", 0, 0.1945, 0], ["Pt", "2a", 0, 0, 0.4496], ["Te", "2b", 0, 0.5, 0.1914], ["S", "2b", 0, 0.5, 0.748]], "relaxed_in": "r²SCAN+rVV10", "starting_structure": "a calculated one from the Open Quantum Materials Database"}, "values": {"electron_mass_mₑ": 0.55, "electron_masses_by_direction_mₑ": {"along a": 0.3, "along c": 0.48, "along b": 14}, "electron_density_of_states_mass_mₑ": 2.4, "effective_density_of_conduction_states_at_300_K_per_cm3": 9.3e+19, "conduction_bottom_at": "near k = (0.26, 0, 0.5)", "distance_to_the_next_conduction_band_eV": 2.1, "hole_mass_mₑ": 1.4, "hole_masses_by_direction_mₑ": {"along a": 0.51, "along c": 5.8, "along b": 14}, "hole_density_of_states_mass_mₑ": 7.9, "effective_density_of_valence_states_at_300_K_per_cm3": 5.6e+20, "valence_top_at": "zone-boundary point k = (0, 1, 0)", "distance_to_the_next_valence_band_eV": 0.24}, "ground_state": {"method": "r²SCAN+rVV10", "program": "dft", "energy_above_hull_meV_per_atom": 43, "magnetic_order": "none"}, "notes_on_the_results": {"notes": ["HSE06 puts the valence top near k = (0.47, 0, 0), so the holes' masses may differ from these."]}, "run_times": {"this_property": ["r²SCAN+rVV10 single point with band energies, 2 runs (5 atoms, 72 k-points): 8 s (bands at 1 k-point) and 16 s (bands at 78 k-points) on 4 vCPUs (Intel Xeon).", "r²SCAN+rVV10 single point with band energies, 4 runs (5 atoms, 72 k-points): from 4 s (bands at 255 k-points) to 10 s (bands at 320 k-points) on 16 vCPUs, summing to 31 s.", "BoltzTraP2, band interpolation and Boltzmann transport (5 atoms, 3 bands, 576 irreducible k-points): 10 s on 4 vCPUs (Intel Xeon).", "Together these used 11 vCPU-minutes."]}}